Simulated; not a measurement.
{"property": "capture of carriers at a defect's level", "host": "silicon", "formula": "Si", "space_group": "Fd-3m", "defect": "Te on a site of Si next to an interstitial C", "symbol": "Te_Si–C_i", "level": "(+1/0)", "series": ["Capture at the levels of Te_Si–C_i in silicon", "Capture at the (+1/0) level of Te_Si in silicon, alone and with a neighbouring defect", "Capture at the (+1/0) level of C_i in silicon, alone and with a neighbouring defect"], "method": "Every value is calculated by DFT, and not measured, in our plane-wave PAW DFT code. Each is under its method's name: the screened hybrid HSE06; DD-r²SCAN, which is r²SCAN with a share of 1/ε∞ = 0.089 of unscreened exact exchange; the middle-range hybrid HISS; or plain r²SCAN, whose gap is too narrow. The cell has 216 sites, on r²SCAN's lattice, with a shifted 2×2×2 k-mesh and smooth cutoffs centred on 390 eV (HSE06, DD-r²SCAN, HISS and r²SCAN). Each charge's start came from a search of many sites, shapes and spins in r²SCAN and HSE06, on an earlier build. HSE06 relaxed those starts. To find two states that a downhill path joins, one charge's structure is then given the other charge and relaxed. Each method relaxed both states at those spins, and followed each along the line through the minima, with closed shells kept unpolarised. Lower electronic states were searched for at both minima's structures, and not at the other points. The points take a looser SCF tolerance than the default, which moved a test's energy by under 0.2 meV. Where the carrier leaves its orbital on the defect, the difference of the two curves is extended as a straight line. Levels have Kumagai and Oba's correction (Phys. Rev. B 89, 195205), and count from that method's own band edges. Cross-sections follow Alkauskas, Yan and Van de Walle (Phys. Rev. B 90, 075202), on each method's anharmonic curves. All take HSE06's electron–phonon coupling with the bands within 26 meV of the edge, uncorrected for the cell's charge, and a point charge's Sommerfeld factor at HSE06's harmonic mean mass. That analysis is by our own code. There is no spin–orbit coupling, dispersion term, vibrational entropy or narrowing of the gap by vibrations.", "lab_check": {"result": "This kind missed most of the marks that were set before it was compared with measurements. Only its levels passed. The figures are HSE06's, mostly for Si, Ge and GaN, and no gate oxide or silicon nitride was checked.", "levels": "Passed in HSE06 and DD-r²SCAN, and missed in the other two. 55 of 57 were found, and missed by 0.13 eV on average (10% of the gap), and by up to 0.67. DD-r²SCAN's missed by 0.13, HISS's by 0.18 and r²SCAN's by 0.28. Differences within a host missed by 0.14 eV, which is 90% of their mean size, though those over 0.2 eV had the right sign in 93% of pairs. The only three in oxides (Ga₂O₃ and ZnO) were all about 0.4 eV too shallow (34 to 71% of their depth). HSE06's gaps of GaN and AlN are 8% too narrow, and the other hybrids' 5 to 16% too wide. Oxides' gaps may be further off.", "relaxation_energies": "Missed. 20 were too large by 0.17 eV on average (53% of the measured mean), as an offset and not a factor, and the other hybrids' were larger still. In GaN about 0.07 eV of that comes from how the measured ones are defined. Changes within a host were good to 28%, and those over 0.1 eV had the right sign in 96% of pairs. Ten phonon energies were 37% too low, largely as they leave out the ions beyond the cell.", "light": "Missed. All 16 energies were too low, by 0.45 eV on average (17%; DD-r²SCAN's missed by 12% and HISS's by 11%) and by up to 1.3 in ZnO, though changes over 0.2 eV within a host all had the right sign. Ten widths in GaN were within 11% on average, but their order was unreliable.", "cross_sections": "Missed badly. 30 of 44 got a value. The 16 that release under three times their relaxation energy were off by a median factor of 10, and by up to 10⁵. The other 14 were off by a median factor of about 6,000, and by up to 10¹⁰ or more, nearly all too low, as were all 7 at attractive centres.", "barriers": "Missed. The cross-sections' own had a value for only 11, which missed by 0.02 eV on average, or as much as their size. Of the 16 classical barriers on the curves, 8 were under 0.1 eV, and the rest were 0.12 to 2.3 eV. So a high barrier or a small cross-section here doesn't show that the real capture is slow."}, "known_error": "A random sample, of 69 levels of 25 defects, was repeated in HSE06 in a cell about twice as large, at one k-point. In gaps over 2 eV the levels moved by 0.3% of the gap on average, the relaxation energies by 1.5% of their mean and the barriers by 5% of theirs. In narrower gaps those were 1.3%, 7% and 27%, the last mostly in a few cases. Cross-sections typically moved under twofold, but at worst by over 10⁵ (in Ge). By the later, fuller set of those repeats, about one in nine distances between the minima, and one in seven Huang–Rhys factors, moved by 10% or more. Searching 26 crossings in all coordinates changed their barriers by about 20% of their mean, and lowered 5 by over 0.1 eV. In a small cell, VASP's HSE06 repeated 172 sums of the two relaxation energies to 0.3% of their mean in the wider gaps, and to 0.5% in the narrower. In one more it ended in another electronic state, and was 55% higher. A barrier that rests on an extended curve is rough. Searching 61 defects again, with three times the random moves, found a lower state at 7 of their 183 stable charges (4%).", "definitions": "Q is the mass-weighted distance along the straight line from the higher charge's minimum (x = 0) to the lower's (x = 1). A charge's relaxation energy is its energy at the other's structure above its own minimum. Its phonon energy is from the cell's curvature along Q about that minimum, and its Huang–Rhys factor counts the phonons in its relaxation. A barrier on the curves is the least classical energy at which the two states meet, with the carrier at its band's edge. Tunnelling or a crossing off the line can make a real activation energy far lower, and a repulsive centre's field adds to it. Marcus's is (released − λ)²/4λ, for the mean relaxation energy λ, where the two are within twofold. A capture is inverted if it releases more than the final charge's relaxation energy. Light's energies are vertical ones, between the level and that band's edge. They're given where they lie in the gap and both charges keep the carrier on the defect, and don't show that it glows. A width is at half height, for a Gaussian. It takes one vibration along the line for all those in the cell, and so is narrower than they would give wherever soft and stiff ones both take part. A cross-section is for direct capture by many phonons alone, into one final structure, and is the coefficient over √(3kT/m), with the density-of-states mass. It leaves out capture through excited or hydrogen-like states, other vibrations, Auger capture and light, so a real one can be far larger. The carrier is taken to be in its band, though many oxides trap holes by themselves. A host's atom between the sites, with an empty site beside it, has sometimes just swung aside by about 1 Å, with its bonds whole. A small v is a vacancy.", "band_gap_eV": {"HSE06": 1.14, "DD-r²SCAN": 1.15, "HISS": 1.42, "r²SCAN": 0.77}, "level_above_valence_band_eV": {"HSE06": 0.59, "DD-r²SCAN": 0.6, "HISS": 0.86, "r²SCAN": 0.36}, "distance_between_the_minima_u½Å": {"HSE06": 1.09, "DD-r²SCAN": 1.04, "HISS": 1.04, "r²SCAN": 1.01}, "longest_move_of_an_atom_Å": {"HSE06": 0.11, "DD-r²SCAN": 0.1, "HISS": 0.11, "r²SCAN": 0.1}, "states": [{"charge": 1, "net_spin_μB": 1, "structure_in_HSE06": "One Si lies between the sites, with 1 C at 1.89 Å and 4 Si at 2.33 to 2.94 Å. One Te lies on a 4-fold site of Si, with 3 Si at 2.59 to 2.60 Å. One C lies between the sites, with 3 Si at 1.81 to 1.89 Å. A 4-fold site of Si is empty, 1.23 Å from the Si, 2.18 Å from the Te and 3.09 Å from the C. Of the host's other atoms, these have drawn apart: Si–Si from 2.36 to 3.19 Å.", "relaxation_energy_eV": {"HSE06": 0.1, "DD-r²SCAN": 0.1, "HISS": 0.12, "r²SCAN": 0.08}, "phonon_energy_meV": {"HSE06": 27, "DD-r²SCAN": 27, "HISS": 31, "r²SCAN": 26}, "Huang_Rhys_factor": {"HSE06": 3.8, "DD-r²SCAN": 3.6, "HISS": 4.0, "r²SCAN": 3.1}}, {"charge": 0, "net_spin_μB": 0, "structure_in_HSE06": "One Si lies between the sites, with 1 C at 1.83 Å and 4 Si at 2.31 to 2.86 Å. One Te lies on a 4-fold site of Si, with 3 Si at 2.59 to 2.60 Å. One C lies between the sites, with 3 Si at 1.79 to 1.83 Å. A 4-fold site of Si is empty, 1.26 Å from the Si, 2.15 Å from the Te and 3.07 Å from the C. Of the host's other atoms, these have drawn apart: Si–Si from 2.36 to 3.14 Å.", "relaxation_energy_eV": {"HSE06": 0.1, "DD-r²SCAN": 0.09, "HISS": 0.12, "r²SCAN": 0.08}, "phonon_energy_meV": {"HSE06": 27, "DD-r²SCAN": 27, "HISS": 31, "r²SCAN": 25}, "Huang_Rhys_factor": {"HSE06": 3.7, "DD-r²SCAN": 3.5, "HISS": 3.9, "r²SCAN": 3.0}}], "electron_capture": {"reaction": "Te_Si–C_i(+1) + e⁻ → Te_Si–C_i(0)", "centre": "attractive", "energy_released_eV": {"HSE06": 0.55, "DD-r²SCAN": 0.55, "HISS": 0.56, "r²SCAN": 0.42}, "barrier_rests_on_an_extended_curve_in": "DD-r²SCAN", "barrier_on_the_curves_eV": {"HSE06": 1.15, "DD-r²SCAN": 1.43, "HISS": 0.64, "r²SCAN": 0.72}, "Marcus's_barrier_eV": {"HSE06": 0.5, "DD-r²SCAN": 0.55, "HISS": 0.4, "r²SCAN": 0.36}, "emitted_light_eV": {"HSE06": 0.45, "DD-r²SCAN": 0.46, "HISS": 0.44, "r²SCAN": 0.34}, "its_width_at_0_K_eV": {"HSE06": 0.12, "DD-r²SCAN": 0.12, "HISS": 0.14, "r²SCAN": 0.1}, "absorbed_light_that_frees_the_carrier_eV": {"HSE06": 0.65, "DD-r²SCAN": 0.65, "HISS": 0.69, "r²SCAN": 0.5}, "doubts_on_the_cross_section": "In HSE06 the capture releases over three times its relaxation energy, where one vibration gives far too little, and other routes usually take over. An attractive centre often captures much faster through its hydrogen-like states.", "direct_multiphonon_cross_section_at_300_K_cm²": {"HSE06": 1.8e-20, "DD-r²SCAN": 7e-21, "HISS": 9e-19, "r²SCAN": 1.4e-18}, "its_range_among_the_hybrids_in_decades": 2.1, "in_HSE06": {"coupling_eV_per_u½Å": 0.019, "coupling_taken_at": "Te_Si–C_i(0)", "Sommerfeld_factor_at_300_K": 7.4, "coefficient_at_300_K_cm³_per_s": 3.8e-13, "cross_section_cm²": {"150 K": 1.1e-21, "450 K": 1.8e-19}, "its_activation_energy_near_300_K_eV": 0.14}}, "hole_capture": {"reaction": "Te_Si–C_i(0) + h⁺ → Te_Si–C_i(+1)", "centre": "neutral", "energy_released_eV": {"HSE06": 0.59, "DD-r²SCAN": 0.6, "HISS": 0.86, "r²SCAN": 0.36}, "barrier_rests_on_an_extended_curve_in": "HSE06, DD-r²SCAN, HISS and r²SCAN", "barrier_on_the_curves_eV": {"HSE06": 0.65, "DD-r²SCAN": 0.7, "HISS": 1.56, "r²SCAN": 0.25}, "Marcus's_barrier_eV": {"HSE06": 0.61, "DD-r²SCAN": 0.65, "HISS": 1.11, "r²SCAN": 0.24}, "emitted_light_eV": {"HSE06": 0.49, "DD-r²SCAN": 0.5, "HISS": 0.74, "r²SCAN": 0.27}, "its_width_at_0_K_eV": {"HSE06": 0.12, "DD-r²SCAN": 0.12, "HISS": 0.15, "r²SCAN": 0.11}, "absorbed_light_that_frees_the_carrier_eV": {"HSE06": 0.69, "DD-r²SCAN": 0.69, "HISS": 0.98, "r²SCAN": 0.43}, "doubts_on_the_cross_section": "In HSE06 the capture releases over three times its relaxation energy, where one vibration gives far too little, and other routes usually take over.", "direct_multiphonon_cross_section_at_300_K_cm²": {"HSE06": 9.3e-21, "DD-r²SCAN": 4.7e-21, "HISS": "under 1e-24", "r²SCAN": 3.2e-17}, "in_HSE06": {"coupling_eV_per_u½Å": 0.017, "coupling_taken_at": "Te_Si–C_i(+1)", "Sommerfeld_factor_at_300_K": 1.0, "coefficient_at_300_K_cm³_per_s": 1.4e-13, "cross_section_cm²": {"150 K": 2.5e-22, "450 K": 1.4e-19}, "its_activation_energy_near_300_K_eV": 0.17}}, "agreement_between_methods": {"the_level_lies": {"in the gap's upper half": "HSE06, DD-r²SCAN and HISS", "in the gap's lower half": "r²SCAN"}, "the_lower_barrier_on_the_curves_is": {"the hole's": "HSE06, DD-r²SCAN and r²SCAN", "the electron's": "HISS"}, "the_electron's_capture_is": {"inverted": "HSE06, DD-r²SCAN, HISS and r²SCAN"}, "the_hole's_capture_is": {"inverted": "HSE06, DD-r²SCAN, HISS and r²SCAN"}, "range_of_λ_among_the_hybrids_as_percent_of_its_mean": 25}, "atoms_in_HSE06": {"orbital_that_takes_the_carrier": "By Löwdin's projections at x = 0.5 and one k-point, which can make like atoms differ, it has 44% on C1 (mostly p) and 8% on Si4 (mostly p), and 6% on the half of the atoms that is furthest from the defect.", "bonds_and_near_distances_that_change_most_Å_from_+1_to_0": ["Si1–C1 1.893 → 1.833", "Si3–C1 1.822 → 1.786", "Si4–Si1 2.422 → 2.456", "Si2–Si5 2.343 → 2.323", "Si5–Si1 2.330 → 2.314", "Si11–Si2 2.346 → 2.331"], "columns": "atom | place at x = 0, in Å from the defect's middle | move to x = 1, in Å | moments at x = 0 and 1, in μB", "nearest_atoms": ["C1 | 1.34 -0.78 -1.99 | -0.09 0.05 -0.04 | 0.41 0.00", "Si1 | 0.40 -0.49 -0.38 | -0.01 0.03 -0.06 | 0.04 0.00", "Te1 | -1.49 1.27 1.81 | 0.02 -0.01 -0.01 | 0.00 0.00", "Si2 | 2.79 0.30 -1.87 | -0.06 -0.02 -0.01 | 0.06 0.00", "Si3 | 0.82 -1.58 -3.54 | 0.00 0.00 0.00 | 0.05 0.00", "Si4 | 1.18 -1.38 1.74 | -0.04 0.03 -0.01 | 0.05 0.00", "Si5 | 1.25 1.64 -0.74 | 0.03 0.01 0.03 | 0.04 0.00", "Si6 | -1.66 -1.46 -0.94 | 0.00 0.00 0.00 | 0.01 0.00", "Si7 | -3.07 -0.07 3.38 | 0.01 0.00 -0.01 | 0.00 0.00", "Si8 | -3.05 2.83 0.46 | 0.01 -0.01 0.00 | 0.00 0.00", "Si9 | -0.16 2.85 3.39 | 0.00 -0.01 0.00 | 0.00 0.00", "Si10 | -0.46 -3.00 -2.26 | 0.00 0.01 -0.01 | 0.01 0.00", "Si11 | 4.00 -1.33 -0.70 | -0.01 0.03 -0.03 | 0.04 0.00"]}, "curves_in_HSE06": {"columns": "x | Q in u½Å | the cell's energy in eV above its own minimum, of Te_Si–C_i(+1) | of Te_Si–C_i(0). Brackets mark a point that the curve leaves out, as one charge's electrons are changing their state there or before it, and a dash one that wasn't obtained.", "points": ["-5.21 | -5.67 | 2.575 | (3.143)", "-3.75 | -4.08 | 1.385 | 1.948", "-2.43 | -2.64 | 0.594 | 1.066", "-1.17 | -1.27 | 0.139 | 0.445", "0.00 | 0.00 | 0.000 | 0.098", "0.25 | 0.27 | 0.006 | 0.055", "0.50 | 0.54 | 0.026 | 0.025", "0.75 | 0.82 | 0.058 | 0.006", "1.00 | 1.09 | 0.102 | 0.000", "2.19 | 2.38 | 0.483 | 0.143", "3.42 | 3.73 | (1.151) | 0.605", "4.67 | 5.09 | (2.062) | 1.404", "5.98 | 6.51 | – | 2.606"]}, "host_crystal": {"primitive_cell_Å": ["0.0000 2.7221 -2.7221", "-2.7221 -2.7221 0.0000", "0.0000 2.7221 2.7221"], "supercell_matrix": [[-3, -6, -3], [-3, 0, 3], [-3, 0, -3]], "nearest_image_Å": 16.3, "means_over_directions_in_HSE06": {"optical_permittivity": 11.22, "static_permittivity": 11.2}, "masses_of_one_band_and_valley_in_HSE06": {"electron": {"density_of_states": 0.32, "harmonic_mean": 0.26}, "hole": {"density_of_states": 0.57, "harmonic_mean": 0.22}}}, "run_times": ["HSE06 relaxation and search for lower electronic states in our DFT code, 2 runs (217 atoms): 586 to 1,166 s each on 32 vCPUs (AMD EPYC, Intel Xeon).", "HSE06 relaxation and search for lower electronic states in our DFT code (217 atoms): 38 s on one H100.", "HSE06 in our DFT code: both charges' relaxations, the points of both curves, and the searches for lower electronic states (217 atoms): 385 s on one H100.", "HSE06 relaxation of the perfect supercell, and band edges in the primitive cell, in our DFT code (216 atoms): 16 s on one H200.", "HSE06 electron–phonon couplings with the band edges in our DFT code (217 atoms): 366 s on one H100.", "DD-r²SCAN in our DFT code: both charges' relaxations, the points of both curves, and the searches for lower electronic states (217 atoms): 524 s on one H100.", "DD-r²SCAN relaxation of the perfect supercell, and band edges in the primitive cell, in our DFT code (216 atoms): 20 s on one H200.", "HISS in our DFT code: both charges' relaxations, the points of both curves, and the searches for lower electronic states (217 atoms): 434 s on one H100.", "HISS relaxation of the perfect supercell, and band edges in the primitive cell, in our DFT code (216 atoms): 29 s on one H200.", "r²SCAN in our DFT code: both charges' relaxations, the points of both curves, and the searches for lower electronic states (217 atoms): 3,601 s on 32 vCPUs (Intel Xeon).", "r²SCAN relaxation of the perfect supercell, and band edges in the primitive cell, in our DFT code (216 atoms): 44 s on 32 vCPUs (AMD EPYC)."]}